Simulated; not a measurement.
{"formula": "CuMn3Cr2(PO4)6", "space_group": "P1", "property": "Bader charges", "method": {"name": "r²SCAN+U (U = 3 eV on Cu, 1.7 eV on Mn and 1 eV on Cr), with Bader's analysis of the density", "program": "our DFT code", "known_error": "In our tests on over 100 crystals, our DFT code's and VASP's mean charges of an element differed by 0.01 e in the median, and by about 0.3 e at most, in perchlorates, where our DFT code's match a calculation with all the electrons."}, "notes": ["Sites are numbered by element in the order of the structure's list, and are given only where an element's atoms differ by 0.05 e or more.", "A Bader charge is not an oxidation state: in a salt it's usually smaller, and in an alloy it also counts how the atoms share the space.", "Our own script averages the atoms' charges, and gives any maximum of the density on a bond between two like atoms of a non-metal or metalloid to those atoms.", "The remaining notes are on the crystal's structure and ground state.", "In our tests on ten oxides and oxychlorides of divalent Cu, the gap in r²SCAN with a U missed measured ones by 0.4 eV on average, and was from 1.0 too narrow to 0.4 too wide.", "r²SCAN+U can choose the wrong magnetic order, or give one to a crystal that really has none.", "Where Cu is beyond divalent, the gap and the moments can be false: r²SCAN with a U gave both to LaCuO₃, whose films are paramagnetic metals (Wang et al., arXiv:2504.07369, 2025).", "With a U, an order of the d orbitals can distort a crystal far more than it really does."], "caution": "The crystal's structure or ground state is in some doubt; see the notes after the results.", "values": {"mean_charges_e": {"Cu": 1.41, "Mn": 2.01, "Cr": 2.0, "P": 3.89, "O": -1.45}, "charges_of_unlike_sites_e": {"Mn1": 1.96, "Mn2": 2.11, "Mn3": 1.96, "O1": -1.49, "O2": -1.41, "O3": -1.48, "O4": -1.52, "O5": -1.48, "O6": -1.37, "O7": -1.47, "O8": -1.45, "O9": -1.4, "O10": -1.37, "O11": -1.45, "O12": -1.46, "O13": -1.42, "O14": -1.37, "O15": -1.49, "O16": -1.47, "O17": -1.4, "O18": -1.45, "O19": -1.45, "O20": -1.5, "O21": -1.52, "O22": -1.46, "O23": -1.42, "O24": -1.49}, "mean_basin_volumes_Å3": {"Cu": 8.9, "Mn": 7.3, "Cr": 8.7, "P": 2.8, "O": 14.5}}, "structure": {"cell": {"a": 8.171, "b": 8.242, "c": 8.326, "alpha": 61.84, "beta": 62.66, "gamma": 61.97}, "sites": [["Cu", "1a", 0, 0, 0], ["Mn", "1a", 0.2108, 0.2034, 0.2148], ["Mn", "1a", 0.5049, 0.4914, 0.495], ["Mn", "1a", 0.7204, 0.6969, 0.714], ["Cr", "1a", 0.3622, 0.3443, 0.3552], ["Cr", "1a", 0.8605, 0.8468, 0.8569], ["P", "1a", 0.1133, 0.394, 0.7983], ["P", "1a", 0.3195, 0.8851, 0.608], ["P", "1a", 0.4037, 0.8075, 0.1084], ["P", "1a", 0.6115, 0.3015, 0.9014], ["P", "1a", 0.8071, 0.0919, 0.408], ["P", "1a", 0.9062, 0.5955, 0.3028], ["O", "1a", 0.0521, 0.2425, 0.8127], ["O", "1a", 0.1118, 0.4286, 0.2924], ["O", "1a", 0.1134, 0.8946, 0.7435], ["O", "1a", 0.1873, 0.3522, 0.9519], ["O", "1a", 0.2459, 0.8396, 0.0424], ["O", "1a", 0.271, 0.425, 0.5913], ["O", "1a", 0.3175, 0.0898, 0.4569], ["O", "1a", 0.3577, 0.9625, 0.1858], ["O", "1a", 0.3812, 0.7331, 0.5162], ["O", "1a", 0.4244, 0.5961, 0.2668], ["O", "1a", 0.4537, 0.2866, 0.1026], ["O", "1a", 0.4676, 0.8278, 0.7019], ["O", "1a", 0.5405, 0.3546, 0.7361], ["O", "1a", 0.6003, 0.2604, 0.4281], ["O", "1a", 0.61, 0.7907, 0.9648], ["O", "1a", 0.6863, 0.4528, 0.8709], ["O", "1a", 0.7472, 0.5164, 0.3506], ["O", "1a", 0.7662, 0.0964, 0.9134], ["O", "1a", 0.7848, 0.9405, 0.6152], ["O", "1a", 0.8229, 0.0307, 0.2589], ["O", "1a", 0.8755, 0.6638, 0.4542], ["O", "1a", 0.9224, 0.7415, 0.099], ["O", "1a", 0.9522, 0.601, 0.7867], ["O", "1a", 0.9678, 0.1582, 0.371]], "relaxed_in": "r²SCAN+U (U = 3 eV on Cu, 1.7 eV on Mn and 1 eV on Cr)", "starting_structure": "a calculated one from the Alexandria database"}, "ground_state": {"method": "r²SCAN+U", "program": "our DFT code", "energy_above_hull_meV_per_atom": 98, "magnetic_order": "antiferromagnetic"}, "notes_on_the_results": {"notes": ["The remaining notes are on the crystal's structure and ground state.", "The crystal's relaxation began in space group R3 with 36 atoms in the primitive cell, and didn't keep that symmetry."]}, "run_times": {"this_property": ["Our DFT code, r²SCAN+U single point with Bader charges (72 atoms, 72 k-points, spin-polarised): 23 min on 16 vCPUs (Intel Xeon)."]}}